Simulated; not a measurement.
{"formula": "MnRuRhSn", "space_group": "F-43m", "property": "magnetic ground state among collinear orders", "method": {"name": "r²SCAN", "program": "dft", "known_error": "On metals of V to Ni other than oxides and halides in our tests, it told rightly whether a magnet has a net moment or is an antiferromagnet in 82 of 96, made strong magnets' net moments 14% too large on average, and gave moments to 13 of 22 that have no magnetic order. Its competing phases and elements may have used any of our builds. Put on one zero, their energies agreed within 0.13 meV per atom in nine of ten, but about one magnetic run in fifty ended in another state."}, "notes": ["The moments are spins alone, and a site's is that within a sphere whose radius is about 0.4 of its atom's shortest bond.", "The values with spin–orbit coupling rest on a further run, with no atom moved and the spins started along c. All the others leave it out.", "Plain r²SCAN's moments in the antiferromagnetic metals that we tested were about right where the measured ones are large, but 1 to 2 μB too high where those are about 2 μB or less. Plain r²SCAN also gives moments, small or large, to many metals that have no magnetic order."], "caution": "Some of these results are doubtful; see the notes after them.", "values": {"magnetic_order": "antiferromagnetic", "kind_of_order_is_decided_in_this_method": true, "net_moment_μB_per_formula_unit": 0.0, "site_moments_μB": {"Mn": [3.95, -3.95], "Ru": [0.06, -0.06], "Rh": [0.17, -0.17]}, "with_spin_orbit": {"sizes_of_spin_moments_μB": {"Mn": 3.95, "Rh": 0.18}}, "without_it_on_the_same_k_points": {"sizes_of_spin_moments_μB": {"Mn": 3.95, "Rh": 0.18}}, "list_of_orders": [{"order": "the ground state's order (spins opposed in half of the Mn–Mn pairs at 4.41 Å and all at 6.23 Å)", "energy_meV_per_magnetic_atom": -12.7}, {"order": "parallel spins", "energy_meV_per_magnetic_atom": 0}, {"order": "spins opposed in 2/3 of the Mn–Mn pairs at 4.41 Å and none at 6.23 Å", "energy_meV_per_magnetic_atom": 20}, {"order": "spins opposed in 2/3 of the Mn–Mn pairs at 4.41 Å and 1/3 at 6.23 Å", "energy_meV_per_magnetic_atom": 28}]}, "structure": {"cell": {"a": 6.235}, "sites": [["Mn", "4a", 0, 0, 0], ["Ru", "4c", 0.25, 0.25, 0.25], ["Rh", "4d", 0.75, 0.75, 0.75], ["Sn", "4b", 0.5, 0.5, 0.5]], "relaxed_in": "r²SCAN", "starting_structure": "a calculated one from the Alexandria database"}, "ground_state": {"method": "r²SCAN", "program": "dft", "energy_above_hull_meV_per_atom": 11}, "notes_on_the_results": {"notes": ["By their coarse meshes of k-points, the list's energies can be several meV off.", "Spins are opposed in half of the Mn–Mn pairs at 4.41 Å and in all at 6.23 Å. The spins form alternating (111) layers, 3.6 Å apart.", "This is the lowest state found from four collinear starts. The list's distances and energies, per Mn, are from rougher runs with fewer k-points, on the structure relaxed from parallel spins. With the two compared states relaxed and with the full k-points, this state lies 10.6 meV per Mn below parallel spins.", "In its magnetic order, a distortion shifts atoms by up to 0.01 Å, which is averaged out in the structure that is given."]}}